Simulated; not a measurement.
{"formula": "La2Mo2O7", "space_group": "Pnnm", "property": "refractive index and optical absorption", "method": {"name": "r²SCAN+U by independent particles, moved to HSE06's gap, without excitons, local fields, phonons or spin–orbit coupling", "program": "dft", "known_error": "We have no test on magnets, and in our tests on 54 other crystals with direct gaps over 1.2 eV, it missed the refractive index measured below the gap by 3% on average."}, "notes": ["In a magnet one shift for all transitions is crude, and those within an ion's own shell, which colour many such crystals, are missing. r²SCAN+U misplaces the f levels of La, so the transitions from or to them are unreliable.", "The onsets share the error of HSE06's gap. In our one test on a magnet of a 4d or 5d metal HSE06's gap was about 2 eV wider than the measured one, and in 44 magnetic insulators of 3d metals it missed by 0.7 eV on average.", "The remaining notes are on the crystal's structure and ground state.", "A real form can lie above another if it is made at high pressure or temperature. DFT can also misrank two forms, as r²SCAN puts rutile above anatase, and hcp Co above bcc.", "The gap in r²SCAN+U may be too narrow, but a U on Mo or W can also open a gap in a crystal that is really a metal.", "r²SCAN+U can choose the wrong magnetic order, or give one to a crystal that really has none."], "caution": "Some of these results are doubtful; see the notes after them.", "structure": {"cell": {"a": 6.041, "b": 12.413, "c": 3.929}, "sites": [["La", "4g", 0.3974, 0.3445, 0], ["Mo", "4g", 0.3111, 0.0534, 0], ["O", "2a", 0, 0, 0], ["O", "4g", 0.1461, 0.201, 0], ["O", "4g", 0.2295, 0.5437, 0], ["O", "4g", 0.3882, 0.8839, 0]], "relaxed_in": "r²SCAN+U (U = 2.7 eV on Mo)", "starting_structure": "a measured one from the Crystallography Open Database"}, "values": {"refractive_index_at_long_wavelengths": 2.46, "electronic_permittivity": 6.05, "refractive_index_at_589_nm": 2.62, "refractive_index_at_589_nm_by_polarisation": {"along a": 2.78, "along b": 2.45, "along c": 2.61}, "birefringence_at_long_wavelengths": 0.241, "birefringence_at_589_nm": 0.331, "abbe_number": null, "onset_of_direct_absorption_at_1_per_μm_eV": 2.77, "onset_above_band_gap_eV": 1.68, "onset_of_direct_absorption_at_10_per_μm_eV": 3.04, "direct_absorption_at_589_nm_per_μm": 0.47, "efficiency_of_an_ideal_solar_cell_0.5_μm_thick_by_direct_absorption_percent": 12.8}, "ground_state": {"method": "r²SCAN+U", "program": "dft", "energy_above_hull_meV_per_atom": 67, "magnetic_order": "antiferromagnetic"}, "notes_on_the_results": {"notes": ["Every transition is moved down by 0.10 eV, which makes the least direct gap 1.13 eV, as in HSE06. The band gap in HSE06 is 1.10 eV, and without phonons nothing is absorbed between the two.", "The transition across r²SCAN+U's least direct gap is forbidden or nearly so: its Kane energy 2|p|²/m is under 0.01 eV. The first transition at that point whose mean Kane energy is 1 eV or more lies 1.93 eV higher.", "Direct absorption that is under 1 per μm, but can still matter in a thick piece, begins at the least direct gap of 1.13 eV.", "Some polarisation reaches 1 per μm at 1.32 eV, but from 1.92 to 2.75 eV none does, and only at 2.80 eV do they all. By axis, it is first reached at 2.79 eV along a, 2.76 eV along b and 1.32 eV along c.", "Up to 8 eV, the mean ε₂, smoothed, has peaks of 0.20 at 1.7 eV, 5.5 at 3.2 eV, 6.0 at 3.9 eV and 5.5 at 5.8 eV.", "Light of 589 nm lies above the direct gap, so the index there is the real part of a complex one, which we haven't tested and which can change fast with the wavelength. The mean index rises by 0.2108 from 656 to 486 nm, for an Abbe number of 7.7, which doesn't count, since the crystal absorbs at or near those wavelengths.", "Sunlight (AM1.5G) offers 44.3 mA/cm² above the band gap of 1.10 eV, of which a film 500 nm thick on a mirror, with no reflection at its front, absorbs 17.8. With only the radiative loss of a perfect absorber with that gap, a film's efficiency would be 12.8%.", "A weaker band lies below the main absorption, and the onset at 1 per μm may be either's.", "HSE06 can hold up moments and open a false gap in a compound of a 4d or 5d metal that is really a metal, as many ruthenates and molybdates are.", "The remaining notes are on the crystal's structure and ground state.", "The crystal lies 67 meV per atom above another structure of this formula, one built by analogy with a form of Sm₂Mo₂O₇, in space group I4_1/a.", "A U works against bonds between atoms of Mo or W, and favours moments in their place: in our tests with r²SCAN, it removed the pairs of MoO₂'s measured structure, and took the real La₂Mo₂O₇ from 9 to 67 meV per atom above the hull. This crystal has such bonds, so its energy above the hull is probably too high. Here such atoms have moments and lie near enough to bond, so those moments, the structure and any gap may be false."]}, "run_times": {"this_property": ["HSE06 single point with band energies, 2 runs (44 atoms, 18 k-points, bands at 4 k-points, spin-polarised): 21 to 24 min each on 32 vCPUs (AMD EPYC).", "PBEsol+U single point, 2 runs (44 atoms, 4 k-points, spin-polarised): 41 to 52 s each on 4 vCPUs (AMD EPYC).", "PBEsol+U search for the lowest filling of the orbitals (44 atoms, 4 k-points, spin-polarised, light settings): 7.0 min on 4 vCPUs (AMD EPYC).", "r²SCAN+U single point with independent-particle optics, 2 runs (44 atoms, 72 k-points, spin-polarised): 4.2 min (1 k-point for the optics, 192 empty bands) and 59 min (264 empty bands) on 16 vCPUs (AMD EPYC).", "Together these used 41 vCPU-hours."]}}